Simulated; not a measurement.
{"formula": "KTl2PaBr8", "space_group": "P2/m", "property": "relaxed structure and formation energy", "method": {"name": "r²SCAN+rVV10", "program": "dft", "known_error": "On compounds of Pa to Cm in our tests, with or without rVV10, it missed over 50 measured formation enthalpies by 0.07 to 0.08 eV per atom and 147 volumes by 2.2% on average. Its competing phases and elements may have used any of our builds. Put on one zero, their energies agreed within 0.13 meV per atom in nine of ten, but about one magnetic run in fifty ended in another state."}, "notes": ["DFT took every step of the relaxation. No distortion of lower symmetry was looked for, except any that an order of spins or orbitals brings, so the crystal may be unstable against one.", "The values with spin–orbit coupling rest on a further run, with no atom moved. All the others leave it out. With Pa to Cm we haven't tested the coupling's effect on the formation energy against measurement, and it can differ much between functionals and between programs.", "The hull is built from a list of measured and predicted phases of these elements, in the same method. Most of those were relaxed by a learned potential and then loosely by DFT, which in a few left the potential's cell as it was.", "In our tests the cohesive energies of Th to Cm missed by up to 1 eV per atom.", "Without spin–orbit coupling, which lowers free atoms of Tl, Pb, Bi and Po, the cohesive energy is too high.", "A label such as Br1 counts that element's sites, in the structure's order.", "Our list of phases has no other structure of this formula, so none was compared.", "Few compounds of Pa have been made, so a missing competing phase is likelier than usual.", "Protactinium has no stable isotope, so this crystal is radioactive.", "Where empty 5f levels set the gap, that in r²SCAN+rVV10 can be far narrower than a hybrid functional's, and we haven't tested it against measurement.", "With spin–orbit coupling a gap in r²SCAN+rVV10 is usually too narrow, so it needn't be nearer the real one than the gap without."], "caution": "Some of these results are doubtful; see the notes after them.", "values": {"formation_energy_eV_per_atom": -1.388, "energy_above_hull_meV_per_atom": 63, "cohesive_energy_eV_per_atom": 3.42, "band_gap_eV": 1.08, "gap_is_direct": true, "least_direct_gap_eV": 1.08, "density_g_per_cm3": 4.59, "volume_Å3_per_atom": 39.73, "magnetic_order": "none", "formation_energy_with_spin_orbit_eV_per_atom": -1.368, "band_gap_with_spin_orbit_eV": 0.95, "least_direct_gap_with_spin_orbit_eV": 0.97, "dimensions_of_bonding": 3, "is_polar": false, "nearest_neighbours_Å": {"Pa–Br": 2.7, "Tl–Br": 3.02, "K–Br": 3.17}, "neighbours": {"K": "6 Br (2 at 3.17 and 4 at 3.31 Å) [KBr₆ octahedron, angles 71 to 109°]", "Tl": "6 Br (2 at 3.02, 2 at 3.37 and 2 at 3.56 Å)", "Pa": "6 Br (2 at 2.70 and 4 at 2.72 Å) [PaBr₆ octahedron]", "Br1": "2 Tl at 3.02 Å and 1 K at 3.17 Å", "Br2": "1 Pa at 2.70 Å and 2 Tl at 3.56 Å", "Br3": "1 Pa at 2.72 Å, 1 K at 3.31 Å and 1 Tl at 3.37 Å"}, "lowest_mixture_of_other_formulas": [{"formula": "KPaBr6", "space_group": "C2/m", "share_of_atoms": 0.667, "formation_energy_eV_per_atom": -1.699, "structure_is_from": "Alexandria"}, {"formula": "TlBr", "space_group": "Pm-3m", "share_of_atoms": 0.333, "formation_energy_eV_per_atom": -0.954, "structure_is_from": "the Materials Project"}], "energy_above_that_mixture_meV_per_atom": 63, "lower_form_from_a_second_start": {"space_group": "P2/m", "cell": {"a": 6.332, "b": 9.614, "c": 8.029, "beta": 111.5}, "sites": [["K", "1a", 0, 0, 0], ["Tl", "2l", 0.5, 0.2268, 0.5], ["Pa", "1b", 0, 0.5, 0], ["Br", "2m", 0.5326, 0, 0.2494], ["Br", "2n", 0.4422, 0.5, 0.207], ["Br", "4o", 0.0535, 0.2965, 0.7812]]}}, "structure": {"cell": {"a": 6.478, "b": 9.254, "c": 7.959, "beta": 87.93}, "sites": [["K", "1a", 0, 0, 0], ["Tl", "2l", 0.5, 0.2384, 0.5], ["Pa", "1b", 0, 0.5, 0], ["Br", "2m", 0.2917, 0, 0.3107], ["Br", "2n", 0.1942, 0.5, 0.2941], ["Br", "4o", 0.2601, 0.2917, 0.8778]], "relaxed_in": "r²SCAN+rVV10", "before_relaxation": {"source": "a calculated one from the Alexandria database", "space_group": "P2/m", "cell": {"a": 7.376, "b": 9.702, "c": 7.586, "beta": 91.54}, "sites": [["K", "1a", 0, 0, 0], ["Tl", "2l", 0.5, 0.2303, 0.5], ["Pa", "1b", 0, 0.5, 0], ["Br", "2m", 0.2731, 0, 0.3366], ["Br", "2n", 0.1895, 0.5, 0.3101], ["Br", "4o", 0.2244, 0.2998, 0.8753]]}}, "notes_on_the_results": {"notes": ["Through its 6 Br, Tl shares edges with 2 Tl, and corners with 4 Pa. Through its 6 Br, Pa shares corners with 8 Tl. That count leaves out K.", "Started from a learned potential's guess instead, DFT relaxes the crystal into another form, with space group P2/m and 37.90 Å³ per atom, which is 11 meV per atom lower, and which the energy above the hull doesn't count.", "Neighbours in that form: K has 6 Br (2 at 3.23 and 4 at 3.43 Å) [KBr₆ octahedron, angles 68 to 112°]. Tl has 6 Br (2 at 3.02, 2 at 3.46 and 2 at 3.47 Å, the nearest two 88° apart). Pa has 6 Br (2 at 2.68 and 4 at 2.73 Å) [PaBr₆ octahedron]. Br1 has 2 Tl at 3.02 Å and 1 K at 3.23 Å. Br2 has 1 Pa at 2.68 Å and 2 Tl at 3.46 Å. Br3 has 1 Pa at 2.73 Å, 1 K at 3.43 Å and 1 Tl at 3.47 Å.", "In that form the strongest bonds, judged by their lengths, form layers, and the shortest contact between those is Br–Br at 3.66 Å.", "The other values and the later notes are of the crystal, and not of that form.", "The formation energy is relative to bcc K, hcp Tl, tetragonal Pa and solid Br₂.", "No moments survive from a start with parallel spins.", "The band gap is direct, at the zone-boundary point k = (0.5, 0, 0). The conduction bands are as low at the zone-boundary point k = (0.5, 0, 0.5), to within 0.01 eV. Here k is in the reciprocal axes of the conventional cell."]}, "run_times": {"relaxation_and_ground_state": ["The learned potential PET-MAD, first guess at the structure, which DFT may not use (12 atoms): 14 s on 4 vCPUs (AMD EPYC).", "r²SCAN+rVV10 single point, 2 runs (12 atoms): 12 s (16 k-points) and 36 s (20 k-points, spin-polarised) on 4 vCPUs (Intel Xeon).", "r²SCAN+rVV10 single point (12 atoms, 3×3×3 k-mesh, spin-polarised): 5 s on 16 vCPUs (AMD EPYC).", "r²SCAN+rVV10 relaxation, 7 runs (12 atoms): from 6 s (24 k-points, 2 steps) to 29 s (24 k-points, 10 steps) on 16 vCPUs, summing to 99 s.", "r²SCAN+rVV10 single point with band energies, 3 runs (12 atoms, 24 k-points): from 4 s (bands at 19 k-points) to 18 s (bands at 76 k-points) on 16 vCPUs, summing to 34 s.", "r²SCAN+rVV10+SOC single point with band energies, 2 runs (12 atoms, 16 k-points): 7 s (with a search for the band edges over many further k-points) and 10 s (bands at 13 k-points) on 16 vCPUs.", "Together these used 45 vCPU-minutes."]}}